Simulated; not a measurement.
{"property": "binding of a point defect to a dislocation", "host": "AlAs", "host_structure": "zinc-blende", "dislocation": "perfect 60° dislocation", "burgers_vector": "1/2⟨110⟩, 4.02 Å long", "line": "⟨110⟩", "glide_plane": "{111}", "core": "As core", "form": "glide set, with a 5/7 ring and a single period (rings as seen along the line)", "defect": "Zn in place of Al", "series": ["Substitutes for Al, and its vacancy, at the perfect 60° dislocation (As core) in AlAs, by defect", "Zn in place of Al at the dislocations of AlAs, by dislocation"], "definition": "The defect's energy in the perfect crystal less that at its best place found at the core, each over the same cell without it, so that a positive value means attraction. The defect is defined by the atoms added and removed, and may take any shape. The main value has the Fermi level at the middle of each method's own gap, and on each side the charge that HSE06 makes stable there, among those found. The cores' own bands keep their filling.", "cell": "A periodic cell of 576 atoms, 16.1 Å long along the line, has two straight dislocations of opposite sign. Each lies 20 Å from the nearest other, and the cell was strained to cancel its mean stress, except along the line. They were begun undissociated, and the cell is too small for widely split partials. The two cores are chemically unlike, and can carry opposite charges, which shifts each one's electrostatic potential. One dislocation takes the defect.", "method": "Plane-wave PAW DFT in our DFT code, at 0 K, with no vibrations or spin–orbit coupling. Every run has a cutoff of 330 eV (the middle of its fade, and below the program's default for many elements), with our DFT code's larger frozen core for As, and Gaussian smearing of 0.01 eV. r²SCAN relaxed the structures, at its own lattice. The values in HSE06 and a dielectric-dependent r²SCAN hybrid (12.1% exact exchange, which is 1/ε∞ in r²SCAN) are single points on those. Each supercell's energy follows our DFT code's search for lower electronic states, magnetic ones included. The reference is a perfect supercell of 576 atoms with the same length along the line. Forces are under 0.02 eV/Å, at the k-point (¼, ¼, ¼). Charged cells have Kumagai and Oba's correction, with r²SCAN's static permittivity (a mean of 10.3), and the two cells are aligned by the potential at the atoms farthest from the cores. A charge counts only where our own test finds its carriers bound to the defect, and not spread through the cell or along a core. A carrier that only a hybrid's own relaxation would trap is missed.", "search": "At the core the learned potential PET-MAD made 55 relaxations, from unlike sites and from random leaps. At each charge of the main search another learned potential relaxed 35 starts. DFT relaxed 27 structures: the lowest of those and some sites picked for their strain or bonding, and at other charges its own lowest and some with a bond opened. The perfect crystal was searched likewise, with 6 in DFT.", "known_errors": "This kind of calculation missed its small check against measurements. In Si, r²SCAN binds neutral O 44% and neutral B 90% more strongly than measured, and neutral Au 53% more weakly, though measurements average over sites. A weaker check of sites, mostly against images of nitride alloys, passed with 9 of 10: in eight cases in GaN, AlN and diamond (four from one experiment) r²SCAN puts the solute on the observed side of the core, as its size alone would, and in GaN it picks the dislocation that gathers more Al, but not the one that gathers more Mg. Binding energies in other hosts, and the charge levels, are unchecked. In 15 repeats, a cell with 1.8 times the atoms changed r²SCAN's binding by 0.025 eV (3%) on average, and by up to 0.08 eV (20%) for a charged dopant in GaAs. In 5, a longer line changed it by 0.016 eV (1%) on average. In 29 random cases, two searches from different seeds, one twice as wide and neither with exchanges of atoms, gave main values within 0.05 eV in 25. For a vacancy and an interstitial in SiC they differed by 0.6 and 0.7 eV (19 and 66%). In 6 cases the energy at some charge differed by over 0.1 eV, so the other charges and the levels are less sure. On 67 bindings in 14 semiconductors, r²SCAN in VASP differed by 0.024 eV (2%) on average, and at most by 0.18 eV (43%), for Cu in InP. That leaves out five in which VASP ended in another spin state, and those in which it gave no value. In 58 tests of r²SCAN, PBEsol and RPBE on small cells, these settings gave forces within 0.5% of those at 600 eV with the default cores.", "doubts": ["A charged defect's binding here includes the electrostatic potential of a charged line, which depends on the distance to the other core, and in a real crystal on its screening."], "charge": {"at_the_core": 1, "in_the_perfect_crystal": -1}, "binding_energy_eV": {"r²SCAN": 0.17, "HSE06": 0.38, "dielectric-dependent r²SCAN hybrid": 0.26}, "agreement": "All find attraction. They span 0.21 eV, or 78% of their mean size.", "by_charge": {"+3": {"r²SCAN at the core": "4 As at 2.44–2.58 Å, 0.0 μB, but not stable while the clean core is neutral, so the core itself may hold these carriers", "r²SCAN in the perfect crystal": "not calculated"}, "+2": {"r²SCAN at the core": "4 As at 2.43–2.57 Å, 1.0 μB, but not stable while the clean core is neutral, so the core itself may hold these carriers", "r²SCAN in the perfect crystal": "not calculated"}, "+1": {"r²SCAN at the core": "4 As at 2.44–2.56 Å, 0.0 μB", "r²SCAN in the perfect crystal": "leaves holes in a band"}, "0": {"r²SCAN at the core": "4 As at 2.47–2.64 Å, 1.0 μB", "r²SCAN in the perfect crystal": "4 As at 2.44–2.47 Å, 0.9 μB", "binding_eV": {"r²SCAN": 0.76}}, "−1": {"r²SCAN at the core": "4 As at 2.47–2.63 Å, 0.0 μB", "r²SCAN in the perfect crystal": "4 As at 2.45 Å, 0.0 μB", "binding_eV": {"r²SCAN": 0.18, "HSE06": 0.22}}}, "charge_levels": {"about": "Transitions between the charges that count, in eV above the perfect crystal's valence edge, so with no shallow, hydrogen-like ones. HSE06 has only the charges that r²SCAN makes stable, or nearly so, in or near its gap, at the core or in the crystal. The core's are given only within the window in which the clean core stays neutral, as judged by the clean array's bands and by opening or forming a bond to trap two carriers, with like trials of one. Here it's narrowed by a deeper trap, which separate runs found by relaxing a guest's charged form without the guest.", "r²SCAN": {"crystal's_gap": 1.81, "in_the_perfect_crystal": {"0/−1": 0.1}, "window": [0.59, 1.35], "at_the_core": {"+1/−1": 0.9}, "binding_eV_with_the_Fermi_level_at_the_window's_ends": [0.8, 0.18]}, "HSE06": {"crystal's_gap": 2.09, "in_the_perfect_crystal": {"0/−1": 0.12}, "window": [0.83, 1.65], "at_the_core": {"+1/−1": 1.12}, "binding_eV_with_the_Fermi_level_at_the_window's_ends": [0.81, 0.22]}}, "by_place": {"about": "r²SCAN's binding at each unlike place that it relaxed, with the charge −1 there and in the perfect crystal.", "columns": ["x from the core's middle (Å)", "y", "the clean site's volume (% over the crystal's)", "nearest atoms", "binding (eV)"], "rows": [[1.0, 3.9, 9.2, "4 As at 2.47–2.63 Å", 0.18], [-2.7, 4.1, 4.3, "4 As at 2.48–2.57 Å", 0.07], [-2.3, 0.8, -3.4, "4 As at 2.41–2.54 Å", -0.01], [-8.4, 10.7, 0.1, "4 As at 2.45–2.46 Å", -0.02, "between the dislocations"], [2.7, 0.7, 0.1, "4 As at 2.39–2.69 Å", -0.15], [1.2, -2.5, -6.2, "4 As at 2.41–2.46 Å", -0.39], [2.9, 0.9, 0.1, "4 As at 2.44–2.51 Å", -0.64]]}, "structures_in_r²SCAN": {"about": "Of the main states. Atoms are given in Å from the guest, with z along the line, and at the core y normal to {111}. The crystal's nearest neighbours are 2.46 Å apart. A Löwdin charge depends on its basis, and suits only a comparison of the two places.", "clean_core": {"period_ang": 4.02, "in_8.03_ang_of_line": {"rings_of_3_4_5_or_7_atoms": {"5": 2, "7": 6}, "atoms_without_their_four_usual_neighbours": {"As bonded to 2 Al and 1 As": 2, "As bonded to 3 Al and 1 As": 2}}, "shortest_and_longest_bonds_ang": {"Al–As": [2.38, 2.6], "As–As": [2.46, 2.46]}, "least_and_greatest_bond_angle_deg": [81, 135]}, "at_the_core": {"ang_from_the_core's_middle": 3.0, "side": "away from the extra half-plane (stretched)", "clean_site's_Voronoi_volume_percent_over_the_crystal's": 0.1, "clean_site's_neighbours": {"As": 4}, "electron's_potential_energy_at_the_clean_site_over_the_far_atoms'_eV": 0.21, "nearest_atoms": "4 As at 2.44–2.56 Å", "ang_off_its_site": 0.27, "host_atoms_that_moved_over_0.3_bonds": 1, "Lowdin_charge_e": 1.24, "moment_added_to_the_cell_muB": 0.0, "charge_correction_eV": 0.06, "atoms": ["Zn 0.00 0.00 0.00", "As 1.18 -0.98 -1.90", "As -0.63 2.35 -0.21", "As 1.11 -0.96 2.04", "As -2.12 -1.25 -0.70", "Al 1.70 3.22 -0.14", "Al 3.42 -0.06 -1.90", "Al -1.67 -3.52 0.53", "Al 0.01 -0.12 -3.94", "Al 3.36 -0.05 2.10", "Al -0.08 -0.15 3.97", "Al -1.89 3.09 1.75", "As -2.02 -1.37 -3.25", "Al 1.70 -3.37 -1.53", "Al -1.92 3.05 -2.24", "As 2.97 2.41 1.89", "As 2.97 2.39 -2.11"]}, "in_the_perfect_crystal": {"nearest_atoms": "4 As at 2.45 Å", "ang_off_its_site": 0.0, "host_atoms_that_moved_over_0.3_bonds": 0, "Lowdin_charge_e": 1.26, "moment_added_to_the_cell_muB": 0.0, "charge_correction_eV": 0.08, "atoms": ["Zn 0.00 0.00 0.00", "As 1.16 -0.82 2.00", "As 1.16 -0.82 -2.00", "As 0.00 2.45 0.00", "As -2.31 -0.82 0.00", "Al 0.02 -0.02 3.99", "Al 2.28 3.28 0.00", "Al -2.33 -3.25 0.00", "Al 3.45 -0.02 2.02", "Al -1.14 3.28 1.98", "Al 0.02 -0.02 -3.99", "Al 1.16 -3.25 2.02", "Al -1.14 3.28 -1.98", "Al 3.45 -0.02 -2.02", "Al -3.47 -0.02 1.98", "Al 1.16 -3.25 -2.02", "Al -3.47 -0.02 -1.98"]}}, "run_times": ["r²SCAN relaxation of the host alone in the dipole's cell, with a search for lower electronic states, in our DFT code (576 atoms): 31 s on one H100.", "a search of a defect's sites and shapes, with the learned potential PET-MAD, 2 runs (576 atoms): 162 to 320 s each on 16 vCPUs (AMD EPYC 9755, Intel Xeon).", "r²SCAN relaxation of the defect in the dipole's cell, with a search for lower electronic states, in our DFT code, 27 runs (576 atoms): 31 to 101 s each on one H100.", "relaxations with a learned potential, and not DFT, 8 runs (576 atoms): 3 to 16 s each on one shared H100.", "r²SCAN relaxation of the host after the guest has left, in the dipole's cell, with a search for lower electronic states, in our DFT code, 9 runs (576 atoms): 31 to 45 s each on one H100.", "HSE06 single point of the defect in the dipole's cell, with a search for lower electronic states, in our DFT code, 3 runs (576 atoms): 53 to 59 s each on one H100.", "HSE06 single point of the host alone in the dipole's cell, with a search for lower electronic states, in our DFT code (576 atoms): 49 s on one H100.", "r²SCAN relaxation of carriers that the clean core traps, in the dipole's cell, with a search for lower electronic states, in our DFT code, 8 runs (576 atoms): 31 to 216 s each on one H100.", "HSE06 single point of carriers that the clean core traps, in the dipole's cell, with a search for lower electronic states, in our DFT code, 2 runs (576 atoms): 49 to 68 s each on one H100.", "dielectric-dependent r²SCAN hybrid single point of the defect in the dipole's cell, with a search for lower electronic states, in our DFT code (576 atoms): 72 s on one H100.", "dielectric-dependent r²SCAN hybrid single point of the host alone in the dipole's cell, with a search for lower electronic states, in our DFT code (576 atoms): 70 s on one H100.", "r²SCAN relaxation of the host alone in the perfect supercell, with a search for lower electronic states, in our DFT code (576 atoms): 24 s on one H100.", "r²SCAN relaxation of the defect in the perfect supercell, with a search for lower electronic states, in our DFT code, 6 runs (576 atoms): 28 to 52 s each on one H100.", "HSE06 single point of the defect in the perfect supercell, with a search for lower electronic states, in our DFT code, 2 runs (576 atoms): 50 to 63 s each on one H100.", "HSE06 single point of the host alone in the perfect supercell, with a search for lower electronic states, in our DFT code (576 atoms): 50 s on one H100.", "dielectric-dependent r²SCAN hybrid single point of the defect in the perfect supercell, with a search for lower electronic states, in our DFT code (576 atoms): 72 s on one H100.", "dielectric-dependent r²SCAN hybrid single point of the host alone in the perfect supercell, with a search for lower electronic states, in our DFT code (576 atoms): 72 s on one H100."]}